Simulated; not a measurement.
{"material": "amorphous SiO₂/largely crystalline HfO₂ with an oxide layer of 75% Sr and 25% Ca", "family": "dipole layers between amorphous silica and largely crystalline hafnia", "design": {"dopant": "Sr", "codopant": "Ca", "share": 25}, "added_cations_1e14_per_cm2": {"Ca": 1.81, "Sr": 5.44}, "method": "Learned potentials made this structure. NEP89 quenched the two films, and PET-MAD relaxed them, and then, with every mass set to 25 u, melted the middle of the stack at 5000 K, held it at 3200 K for 4.5 ps, cooled it to 1400 K in 9 ps and then to 100 K, and relaxed it. r²SCAN at 500 eV (PAW, Γ point, dipole correction) then relaxed it for up to 12 steps, towards 0.12 eV/Å. Atoms tagged 0 stayed where the potentials put them, and those tagged 2 moved as one body. The undoped stacks' and crystalline oxides' values were calculated beforehand in the DFT code, with the same PAW files. A threshold shift is the vacuum step of a blank, which is the same stack with a layer of HfO₂, less this stack's.", "check_against_measurements": "This method missed its check: for six elements, differences between mean shifts were 0.32 V off, where 0.25 was allowed and predicting no change gives 0.44. That supports a large change's direction, and not its size. The other quantities are unchecked. No measured shift was compared for Ca. Measured with Sr alone, in other stacks: the most negative of five caps of unknown dose (Kirsch et al., Applied Physics Letters, 2008), whose shifts were 0.25 to 0.6 V in size (Sivasubramani et al., VLSI Symposium 2007).", "limits": "There is no silicon channel, gate metal or fixed charge, and the layer was put at the interface by hand. The potentials have no explicit long-range electrostatics. PET-MAD's energies favour large dipoles more than r²SCAN's do, so it probably exaggerates differences between layers. The slab's free faces can set its gap. The melt's height is fixed by an assumed volume for each oxide, which the added thickness mostly repeats.", "note": "This is one small glass. Its step scatters from glass to glass by 0.6 to 1.2 V, depending on the layer, so only the mean of many is a prediction. A state's shares are as the DFT code divides it among the atoms, and another division would give other shares.", "zero_of_the_shifts": "The blank only adds HfO₂ to HfO₂, which should shift nothing, yet its vacuum step lies 0.26 ± 0.05 V from that of the stack with no layer, for an unknown cause. So the zero of these shifts is unsure by about that much, and those from the blank were mostly more negative than the measured ones.", "threshold_shift_of_all_cells_V": {"mean": -1.085, "standard_error": 0.088, "cells": 127, "mean_from_the_stack_with_no_layer": -0.816}, "r2SCAN": {"vacuum_step_hafnia_less_silica_eV": -0.904, "slab_gap_eV": 4.267, "highest_filled_state_shares": {"Si": 0.04, "O": 0.95, "Hf": 0.0, "Ca": 0.0, "Sr": 0.01}, "lowest_empty_state_shares": {"Si": 0.0, "O": 0.4, "Hf": 0.6, "Ca": 0.0, "Sr": 0.0}, "threshold_shift_V": -0.337, "largest_force_left_eV_per_angstrom": 0.109, "dopants": {"Ca": {"effective_coordination_number": 4.64, "oxygen_bond_angstrom": 2.286, "share_of_its_oxygens_on_Si": 0.3, "share_of_its_oxygens_on_Hf": 0.7}, "Sr": {"effective_coordination_number": 4.97, "oxygen_bond_angstrom": 2.544, "share_of_its_oxygens_on_Si": 0.72, "share_of_its_oxygens_on_Hf": 0.36}}, "Si_O_Si_bridges": 42, "oxygens_on_one_Si": 12, "O_O_bonds": 0}, "structure_from_the_learned_potentials": {"cell_angstrom": [10.5, 10.5, 29.0], "elements": "Si Si O O O O Si Si O Si Si Si O O Si O O O O O Si Si Si O Si Si O O Si Si O Si O O O O O Si Si O O O O O O O O O O O Si O Si O O O Si O O O Si O O O O O O O O Si Si O O O O O Hf Hf Hf O O O Hf O O O O O Hf O Hf O Hf O O O O Hf O O Hf O Hf Hf Hf O O Hf Hf O Hf O O O O O Hf O O O O O Hf Hf Hf O Hf O Hf O O O O O O Hf O O O O O Hf O Hf O Ca O O Sr Sr O O Ca O Sr O O Sr Sr Sr", "tags": "1110111010001000001010101001111100010000111001100100101001011110011001011121111112121222212121211222122211121122221211122121211222111122222211211111111111111111", "positions_angstrom": [[1.685, 0.58, 15.481], [8.145, 1.033, 9.28], [1.832, 5.708, 9.651], [2.651, 1.291, 7.252], [10.108, 3.178, 14.659], [8.132, 8.922, 12.744], [3.462, 8.578, 12.629], [8.625, 1.405, 6.143], [4.343, 7.235, 12.377], [2.862, 2.906, 7.183], [1.826, 6.92, 8.536], [10.411, 3.842, 6.093], [2.907, 9.078, 11.209], [6.499, 3.457, 7.416], [7.624, 4.631, 7.46], [4.256, 3.054, 6.262], [7.015, 5.874, 6.637], [8.949, 10.359, 5.72], [7.249, 6.514, 12.571], [7.37, 8.236, 5.595], [1.884, 1.65, 11.323], [3.783, 0.12, 7.29], [2.7, 4.33, 9.98], [3.461, 9.398, 6.259], [8.105, 7.684, 11.701], [7.291, 8.768, 8.801], [8.755, 1.414, 7.786], [6.512, 4.376, 11.187], [6.695, 4.966, 12.664], [7.756, 3.869, 10.253], [0.672, 1.363, 12.276], [3.923, 5.653, 12.442], [2.096, 7.242, 5.39], [6.136, 8.044, 7.911], [7.091, 1.838, 5.657], [2.167, 8.137, 13.522], [9.135, 4.276, 7.006], [0.604, 6.722, 5.877], [6.324, 7.329, 6.447], [3.176, 3.6, 8.642], [0.302, 6.486, 14.48], [2.046, 9.712, 16.285], [7.343, 2.37, 9.787], [7.843, 4.937, 9.024], [9.776, 2.42, 5.511], [7.396, 8.016, 10.243], [1.574, 8.42, 9.207], [1.421, 3.504, 6.676], [3.222, 7.095, 7.713], [9.067, 3.833, 11.162], [3.409, 7.758, 6.234], [8.639, 8.682, 7.842], [1.908, 6.682, 14.362], [4.869, 7.239, 5.726], [4.449, 9.722, 13.221], [10.0, 7.893, 5.612], [8.78, 8.806, 6.193], [1.749, 0.532, 10.065], [7.026, 10.352, 9.049], [5.146, 5.022, 13.301], [3.944, 0.859, 13.39], [2.469, 5.581, 13.175], [1.793, 3.244, 10.787], [5.224, 0.85, 7.066], [3.758, 9.966, 8.751], [5.04, 1.713, 14.11], [3.808, 4.915, 11.008], [0.204, 5.249, 5.256], [0.657, 6.54, 7.494], [2.544, 9.652, 9.747], [5.748, 2.313, 6.544], [9.149, 0.59, 10.422], [1.822, 2.022, 16.231], [8.92, 2.469, 19.941], [7.893, 2.526, 23.738], [8.462, 4.616, 18.732], [7.239, 6.103, 17.979], [4.702, 4.32, 19.486], [5.001, 7.76, 19.664], [3.771, 6.212, 19.322], [2.538, 0.59, 14.139], [2.643, 6.03, 23.732], [10.245, 7.82, 19.546], [10.334, 2.528, 23.681], [8.779, 0.995, 17.906], [7.895, 6.024, 23.733], [2.636, 9.529, 23.736], [10.288, 7.781, 21.724], [9.039, 7.778, 23.311], [1.063, 7.969, 18.032], [6.452, 9.525, 22.211], [3.686, 2.554, 19.875], [9.04, 0.775, 23.313], [0.61, 5.954, 19.946], [7.565, 4.272, 21.921], [3.709, 9.3, 19.497], [8.933, 9.486, 19.509], [3.786, 0.777, 23.311], [5.038, 0.776, 21.726], [7.568, 0.773, 21.925], [2.255, 2.469, 18.314], [5.039, 7.775, 21.724], [3.786, 7.778, 23.308], [3.789, 4.278, 23.312], [9.976, 0.745, 19.638], [6.227, 0.911, 18.067], [0.429, 3.641, 17.76], [1.203, 6.03, 22.205], [7.426, 9.734, 18.104], [6.206, 9.614, 20.071], [6.453, 6.024, 22.21], [7.566, 7.777, 21.923], [5.038, 4.276, 21.728], [10.29, 0.777, 21.725], [0.941, 9.555, 20.09], [10.335, 6.03, 23.678], [2.14, 9.715, 18.318], [0.04, 0.466, 15.28], [6.176, 2.553, 20.065], [2.316, 7.781, 21.917], [2.318, 0.78, 21.919], [6.164, 7.933, 18.028], [6.452, 2.523, 22.211], [7.518, 2.666, 18.434], [1.2, 9.53, 22.206], [1.004, 2.544, 20.067], [4.86, 0.826, 19.588], [10.33, 9.53, 23.68], [1.203, 2.529, 22.208], [2.641, 2.529, 23.737], [8.92, 7.211, 18.19], [8.158, 3.064, 16.499], [7.875, 9.278, 16.277], [6.265, 6.038, 20.02], [5.077, 9.525, 23.678], [9.04, 4.274, 23.308], [5.083, 2.525, 23.685], [5.085, 6.029, 23.684], [7.888, 9.526, 23.744], [2.317, 4.279, 21.921], [3.446, 0.828, 18.089], [10.158, 4.127, 19.616], [10.289, 4.275, 21.722], [10.072, 2.23, 16.325], [2.768, 6.553, 15.668], [8.959, 4.966, 15.191], [3.398, 1.432, 11.928], [3.354, 4.057, 17.877], [0.205, 5.233, 11.978], [5.699, 3.573, 15.485], [0.819, 0.771, 18.178], [6.041, 4.216, 17.961], [2.182, 5.933, 17.71], [7.188, 6.095, 16.014], [10.437, 9.559, 11.591], [7.509, 4.076, 13.695], [9.613, 7.212, 11.405], [6.562, 8.218, 14.597], [8.936, 2.007, 12.762], [10.158, 8.58, 15.972]]}, "structure_after_r2SCAN": {"cell_angstrom": [10.5, 10.5, 29.0], "elements": "Si Si O O O O Si Si O Si Si Si O O Si O O O O O Si Si Si O Si Si O O Si Si O Si O O O O O Si Si O O O O O O O O O O O Si O Si O O O Si O O O Si O O O O O O O O Si Si O O O O O Hf Hf Hf O O O Hf O O O O O Hf O Hf O Hf O O O O Hf O O Hf O Hf Hf Hf O O Hf Hf O Hf O O O O O Hf O O O O O Hf Hf Hf O Hf O Hf O O O O O O Hf O O O O O Hf O Hf O Ca O O Sr Sr O O Ca O Sr O O Sr Sr Sr", "tags": "1110111010001000001010101001111100010000111001100100101001011110011001011121111112121222212121211222122211121122221211122121211222111122222211211111111111111111", "positions_angstrom": [[1.694, 0.834, 15.269], [8.125, 1.047, 9.274], [1.834, 5.719, 9.639], [2.651, 1.291, 7.252], [10.14, 3.463, 14.433], [8.217, 8.92, 12.716], [3.423, 8.642, 12.54], [8.625, 1.405, 6.143], [4.274, 7.287, 12.257], [2.862, 2.906, 7.183], [1.826, 6.92, 8.536], [10.411, 3.842, 6.093], [2.801, 9.151, 11.16], [6.499, 3.457, 7.416], [7.624, 4.631, 7.46], [4.256, 3.054, 6.262], [7.015, 5.874, 6.637], [8.949, 10.359, 5.72], [7.188, 6.563, 12.532], [7.37, 8.236, 5.595], [1.852, 1.643, 11.219], [3.783, 0.12, 7.29], [2.666, 4.331, 9.972], [3.461, 9.398, 6.259], [8.143, 7.658, 11.698], [7.291, 8.768, 8.801], [8.755, 1.414, 7.786], [6.476, 4.406, 11.145], [6.644, 5.017, 12.614], [7.726, 3.863, 10.244], [0.688, 1.294, 12.211], [3.874, 5.71, 12.404], [2.096, 7.242, 5.39], [6.136, 8.044, 7.911], [7.091, 1.838, 5.657], [2.134, 8.247, 13.453], [9.135, 4.276, 7.006], [0.604, 6.722, 5.877], [6.324, 7.329, 6.447], [3.176, 3.6, 8.642], [0.328, 6.62, 14.526], [2.012, 9.96, 16.071], [7.298, 2.373, 9.757], [7.843, 4.937, 9.024], [9.776, 2.42, 5.511], [7.459, 8.027, 10.235], [1.541, 8.435, 9.153], [1.421, 3.504, 6.676], [3.222, 7.095, 7.713], [9.03, 3.78, 11.152], [3.409, 7.758, 6.234], [8.639, 8.682, 7.842], [1.92, 6.815, 14.329], [4.869, 7.239, 5.726], [4.441, 9.779, 13.084], [10.0, 7.893, 5.612], [8.78, 8.806, 6.193], [1.682, 0.566, 9.931], [7.026, 10.352, 9.049], [5.101, 5.091, 13.261], [4.026, 0.941, 13.169], [2.438, 5.666, 13.169], [1.724, 3.253, 10.747], [5.224, 0.85, 7.066], [3.758, 9.966, 8.751], [5.207, 1.757, 13.794], [3.762, 4.894, 11.016], [0.204, 5.249, 5.256], [0.657, 6.54, 7.494], [2.491, 9.685, 9.681], [5.748, 2.313, 6.544], [9.125, 0.613, 10.419], [1.827, 2.283, 16.01], [8.898, 2.751, 19.737], [7.848, 2.802, 23.512], [8.453, 4.887, 18.489], [7.192, 6.367, 17.785], [4.675, 4.577, 19.27], [4.957, 8.026, 19.439], [3.738, 6.47, 19.128], [2.659, 0.839, 14.012], [2.598, 6.306, 23.506], [10.208, 8.097, 19.33], [10.289, 2.805, 23.455], [8.756, 1.263, 17.715], [7.85, 6.3, 23.508], [2.591, 9.806, 23.51], [10.243, 8.057, 21.499], [8.994, 8.054, 23.085], [1.005, 8.243, 17.809], [6.407, 9.802, 21.985], [3.657, 2.809, 19.665], [8.995, 1.051, 23.087], [0.576, 6.227, 19.718], [7.52, 4.548, 21.696], [3.676, 9.562, 19.268], [8.909, 9.766, 19.302], [3.741, 1.053, 23.085], [4.993, 1.052, 21.501], [7.522, 1.049, 21.699], [2.242, 2.731, 18.108], [4.994, 8.051, 21.498], [3.741, 8.055, 23.082], [3.744, 4.554, 23.087], [9.96, 1.02, 19.418], [6.197, 1.19, 17.825], [0.413, 3.909, 17.538], [1.158, 6.307, 21.979], [7.403, 10.0, 17.901], [6.175, 9.89, 19.838], [6.408, 6.301, 21.984], [7.521, 8.053, 21.697], [4.993, 4.552, 21.502], [10.245, 1.053, 21.5], [0.912, 9.84, 19.862], [10.29, 6.306, 23.452], [2.102, 9.977, 18.096], [0.045, 0.744, 15.046], [6.149, 2.818, 19.843], [2.271, 8.057, 21.691], [2.273, 1.056, 21.694], [6.121, 8.207, 17.799], [6.407, 2.799, 21.985], [7.51, 2.934, 18.242], [1.155, 9.806, 21.98], [0.974, 2.815, 19.841], [4.838, 1.085, 19.358], [10.285, 9.806, 23.455], [1.158, 2.805, 21.982], [2.596, 2.806, 23.511], [8.85, 7.493, 18.022], [8.17, 3.296, 16.291], [7.864, 9.565, 16.075], [6.231, 6.309, 19.792], [5.032, 9.802, 23.453], [8.995, 4.55, 23.083], [5.038, 2.802, 23.459], [5.04, 6.306, 23.458], [7.843, 9.802, 23.518], [2.272, 4.555, 21.696], [3.42, 1.089, 17.868], [10.132, 4.399, 19.398], [10.244, 4.551, 21.497], [10.091, 2.507, 16.111], [2.87, 6.76, 15.576], [8.885, 5.19, 15.064], [3.413, 1.445, 11.711], [3.323, 4.323, 17.683], [0.166, 5.071, 12.155], [5.693, 3.554, 15.34], [0.793, 1.044, 17.937], [6.02, 4.46, 17.747], [2.109, 6.18, 17.56], [7.167, 6.364, 15.83], [10.442, 9.502, 11.466], [7.466, 4.136, 13.638], [9.628, 7.102, 11.449], [6.512, 8.389, 14.515], [8.911, 1.947, 12.732], [10.125, 8.826, 15.731]]}, "run_times": ["melt and quench of 2 cells with the learned potential PET-MAD, 64 runs (160 atoms): 2,532 to 5,174 s each on 4 vCPUs (AMD EPYC, Intel Xeon).", "r²SCAN relaxation, 127 runs (160 atoms): 103 to 1,049 s each on 16 vCPUs (AMD EPYC, Intel Xeon).", "HSE06 single point, 4 runs (160 atoms): 415 to 643 s each on 16 vCPUs (AMD EPYC)."]}